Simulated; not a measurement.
{"formula": "Ti4Nb2Bi", "space_group": "C2", "property": "plasma frequency and Fermi velocity", "method": {"name": "r²SCAN", "program": "The DFT code and BoltzTraP2 26.3.1", "known_error": "In our tests on 28 metals, its plasma frequencies missed the measured ones by 13% in the median and were mostly too high, most of all in the magnets Fe and FeSn, at 1.7 and 2.6 times the measured."}, "notes": ["BoltzTraP2 interpolated the bands from 1801 irreducible k-points. The sums over the Fermi surface are at 300 K, without spin–orbit coupling. The plasma frequency is Drude's, unscreened. All electrons are taken to have one mean free path λ, which isn't calculated. Correlations that make electrons heavier are left out."], "structure": {"cell": {"a": 13.087, "b": 7.693, "c": 5.24, "beta": 98.57}, "sites": [["Ti", "4c", 0.0624, 0, 0.2683], ["Ti", "4c", 0.093, 0.7623, 0.8091], ["Ti", "4c", 0.2065, 0.2726, 0.3071], ["Ti", "4c", 0.2184, 0.4381, 0.816], ["Nb", "2a", 0, 0.3371, 0], ["Nb", "2b", 0, 0.3258, 0.5], ["Nb", "4c", 0.1554, 0.0992, 0.7955], ["Bi", "4c", 0.1251, 0.6262, 0.3165]], "relaxed_in": "r²SCAN", "starting_structure": "a calculated one from the Alexandria database"}, "values": {"plasma_frequency_eV": 1.53, "rms_fermi_velocity_1e5_m_per_s": 1.3, "resistivity_times_mean_free_path_1e-16_ohm_m2": 30.1, "lowest_plasma_frequency_eV": 1.37, "highest_plasma_frequency_eV": 1.72, "resistivity_times_mean_free_path_along_best_axis_1e-16_ohm_m2": 24.7, "resistivity_times_mean_free_path_along_worst_axis_1e-16_ohm_m2": 37.7}, "ground_state": {"method": "r²SCAN", "program": "dft", "energy_above_hull_meV_per_atom": 60, "magnetic_order": "none"}, "notes_on_the_results": {"notes": ["The plasma frequency is 1.72 eV at 6° from c, 1.47 along b and 1.37 at 6° from the normal to the bc plane, with a root mean square of 1.53. On their own k-mesh, these sums have 0.98 states per eV and atom at the Fermi level.", "The resistivity times λ is 24.7 × 10⁻¹⁶ Ω m² at 6° from c, 30.5 along b and 37.7 at 6° from the normal to the bc plane, with a harmonic mean of 30.1."]}, "run_times": {"this_property": ["r²SCAN single point with band energies, 8 runs (14 atoms, 189 k-points): from 33 s (bands at 320 k-points) to 2.3 min (bands at 901 k-points) on 16 vCPUs, summing to 9.5 min.", "BoltzTraP2, band interpolation and Boltzmann transport, 4 runs (14 atoms): from 3 s (9 bands, 88 irreducible k-points) to 15 s (10 bands, 1,801 irreducible k-points) on 4 vCPUs (Intel Xeon), summing to 25 s.", "Together these used 2.6 vCPU-hours."]}}